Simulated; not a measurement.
{"fragment": "Al(C2H5)(EtCp)", "formula": "AlC9H14", "abbreviations": {"EtCp": "ethylcyclopentadienyl, C7H9"}, "face": "IrAl(110)", "about": "Part of a network of reactions for the thermal atomic layer deposition of IrAl on itself. The slab was cut from the crystal at rev-vdW-DF2's lattice (a = 3.006 Å), and is 6.5 Å thick, with its lowest 50% of atoms held and Al and Ir outermost. In rev-vdW-DF2 it had the lowest surface energy, by only 1 to 3%, of 8 endings of 5 low-index faces that aren't polar, each in its smallest cell, at chemical potentials midway between those of the film's equilibria with its two neighbouring solids. In rev-vdW-DF2's tests of this slab with Cl, CO and an adatom, a finer k-mesh than the energies' moved an energy of adsorption by up to 0.04 eV (2.2%), a wider cell (where the site was the same) by 0.02 eV (1.0%), and more held layers by 0.08 eV (4.1%), where the percentages are of those energies' mean size.", "method": "Plane-wave PAW DFT. rev-vdW-DF2 made the structures and vibrations, from starts that learned potentials proposed, and r²SCAN+rVV10, optB88-vdW and RPBE are single points on those structures. optB88-vdW is close kin to rev-vdW-DF2, so their agreement shows little, and RPBE has no dispersion, so it binds large fragments too weakly. A star marks what is adsorbed. Each fragment is alone in its cell on a clean face, where a film that grows is crowded and rough. Energies are electronic, with no zero-point energy unless they say so. The slab is Al56Ir56, with its lowest 56 atoms held, in a cell of 1.79 nm² by 25 Å, with a dipole correction. Its k-mesh is 2×2 shifted for structures and 2×2 shifted for energies, which are extrapolated from a Gaussian smearing of 0.2 eV. Each energy had a search for lower electronic states. rev-vdW-DF2's also tested for a magnet, and the other methods have spin only where it found one. Free molecules and solids were relaxed in rev-vdW-DF2 too, in cells and meshes of their own, and each method has one cutoff for them and the slab. Atoms count as bonded within 1.22 times the sum of their covalent radii plus 0.1 Å, and hollows of different stacking aren't told apart. Wavenumbers are with the slab held still, so by the reduced mass the stretch of a bond to one of its atoms is too low, by up to about half where that atom is much the lighter.", "search": "The learned potential PET-MAD relaxed 112 starts, which were made by docking it at random sites. It then tried 96 changes to the lowest. Another learned potential relaxed 144 more starts. DFT relaxed 3 of the proposed structures.", "known_errors": ["Against 9 binding energies of H, O and small molecules on Ru, Rh and Ir, derived from measurements, the mean absolute error was 0.33 eV (29% of the mean size) in rev-vdW-DF2, 0.49 (43%) in r²SCAN+rVV10, 0.33 (29%) in optB88-vdW and 0.29 (25%) in RPBE. In rev-vdW-DF2, all of them were too strong. RPBE's error is mostly that of NH₃ and two alkanes, which it binds too weakly or not at all. In rev-vdW-DF2, 7 differences between them of over 0.2 eV (0.61 on average) were 25% off, and 100% had the right sign. So rev-vdW-DF2 missed our pass mark (0.2 eV and 25%, with differences under 50% off and 85% right in sign). Trends between faces are barely tested. No measured case had a halogen, a precursor or a large ligand, or was on Mo or a compound.", "In all 26 whole reactions that were checked against tabulated enthalpies (of metal halides, carbonyls and RuO₄), all four methods put the way from the gaseous precursor to the film too far uphill, by a mean 1.6 to 1.9 eV a molecule (47% to 57% of the mean size). Their spread doesn't show this error, and how it's shared among the steps is unknown.", "A random 75 early fragments were searched again, about three times as hard and from another seed. In rev-vdW-DF2 that found a state over 0.1 eV lower (3% of a mean formation energy) in 6 of them, by at most 0.8 eV. The larger ones among them had had about 50 to 65 starts on PET-MAD, where later ones have 112."], "first_starts_that_became_something_else_on_PET-MAD": {"Al(EtCp)* + C2H5*": 5, "Al(C2H5)* + (EtCp)*": 3}, "formation_energy_eV": {"reaction": "Al(solid) + 9 CH4(g) → Al(C2H5)(EtCp)* + 11 H2(g)", "rev-vdW-DF2": 5.11, "r²SCAN+rVV10": 5.68, "optB88-vdW": 5.17, "RPBE": 8.12, "range": "3.01 eV, 50% of their mean size (0.57 eV without RPBE)", "signs": "agree"}, "in_rev-vdW-DF2": {"bonded": "Al to 2 Al and 2 Ir; C to 1 Ir (×4); C to 1 Al", "bonds_to_the_slab_Å": {"Al1–Ir(s)": [2.53, 2.54], "Al1–Al(s)": [2.56, 3.11], "C16–Ir(s)": [2.26], "C17–Al(s)": [2.24], "C19–Ir(s)": [2.22], "C21–Ir(s)": [2.22], "C23–Ir(s)": [2.23]}, "own_bonds_Å": {"Al1–C2": 1.98, "C2–C5": 1.54, "C9–C13": 1.53, "C13–C16": 1.52, "Al1–C17": 2.27, "C16–C17": 1.53, "C17–C19": 1.52, "C19–C21": 1.45, "C16–C23": 1.45, "C21–C23": 1.5}, "bader_charge_e": 0.33, "bader_charges_e": {"Al1": 2.06, "C2": -0.66, "C5": 0.04, "C9": 0.03, "C13": 0.05, "C16": -0.1, "C17": -0.69, "C19": -0.13, "C21": -0.15, "C23": -0.16}, "work_function_eV": {"clean": 5.18, "with_it": 4.55}, "d_band_centre_of_the_bonded_atoms_when_clean_eV": -1.7, "largest_move_of_a_slab_atom_Å": 0.16, "wavenumbers_cm-1": "57 60 99 103 104 132 154 163 182 204 209 213 225 247 296 346 364 412 456 558 591 596 610 640 736 776 815 857 867 895 918 930 931 940 958 974 984 1013 1030 1034 1106 1163 1170 1176 1209 1250 1272 1296 1303 1344 1359 1364 1394 1421 1439 1444 1451 1452 2883 2884 2905 2921 2942 2945 2948 2977 2988 3008 3015 3045 3054 3066", "poses_and_their_eV_above_it_on_the_structures_mesh": [["Al to 2 Al and 2 Ir; C to 1 Ir (×4); C to 1 Al", 0.0], ["Al to 2 Al and 2 Ir; C to 1 Ir (×4); C to 1 Al", 0.14]], "structure_Å": "Al1 0.00 0.00 1.81; C2 0.39 -0.77 3.59; H3 0.58 0.05 4.31; H4 1.35 -1.31 3.49; C5 -0.70 -1.71 4.11; H6 -0.87 -2.55 3.42; H7 -1.67 -1.20 4.25; H8 -0.43 -2.15 5.09; C9 -3.50 1.18 4.36; H10 -4.12 0.47 4.91; H11 -2.47 1.08 4.72; H12 -3.85 2.20 4.61; C13 -3.63 0.93 2.85; H14 -3.31 -0.11 2.63; H15 -4.68 1.00 2.55; C16 -2.80 1.90 2.03; C17 -1.28 1.84 2.16; H18 -1.02 1.53 3.19; C19 -0.82 3.27 1.95; H20 0.11 3.60 2.42; C21 -1.97 4.15 1.92; H22 -1.98 5.13 2.40; C23 -3.20 3.29 1.93; H24 -4.11 3.66 2.41; Al(s) -1.03 1.45 -0.04; Al(s) 1.44 -2.03 -0.05; Ir(s) 1.45 0.59 -0.18; Ir(s) -1.04 -1.17 -0.19; Ir(s) -3.46 2.36 -0.08; Ir(s) -1.06 4.06 -0.10"}, "notes_on_the_results": {"doubts": ["It has a ring that lies on the slab, and holds its Al by only one carbon, so it's well on the way to splitting."]}, "run_times": ["a search for a fragment's poses with the learned potential PET-MAD (136 atoms): 1,511 s on 16 vCPUs (AMD EPYC).", "relaxations with a learned potential, and not DFT (136 atoms): 53 s on one shared H100.", "rev-vdW-DF2 relaxation of a slab, 4 runs (112 to 136 atoms): 81 to 324 s each on 16 vCPUs (AMD EPYC).", "rev-vdW-DF2 single point on a slab, with a search for lower electronic states, 3 runs (112 to 136 atoms): 57 to 543 s each on 16 vCPUs (AMD EPYC).", "r²SCAN+rVV10 single point on a slab, with a search for lower electronic states, 2 runs (112 to 136 atoms): 245 to 252 s each on 16 vCPUs (AMD EPYC, Intel Xeon).", "optB88-vdW single point on a slab, with a search for lower electronic states, 2 runs (112 to 136 atoms): 75 to 88 s each on 16 vCPUs (AMD EPYC, Intel Xeon).", "RPBE single point on a slab, with a search for lower electronic states, 2 runs (112 to 136 atoms): 46 to 50 s each on 16 vCPUs (AMD EPYC).", "rev-vdW-DF2 force constants of an adsorbate by finite differences in the DFT code, 4 runs (136 atoms): 825 to 1,741 s each on 16 vCPUs (AMD EPYC)."]}